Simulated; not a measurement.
{"property": "binding of a point defect to a dislocation", "host": "GaN", "host_structure": "wurtzite", "dislocation": "threading edge (a-type) dislocation", "burgers_vector": "1/3⟨11-20⟩, 3.18 Å long", "line": "[0001]", "glide_plane": "{1-100}", "form": "8 ring (rings as seen along the line), which in r²SCAN lies 0.12 eV/Å above the lowest form found", "defect": "Fe in place of Ga", "series": ["Substitutes for Ga, and its vacancy, at the threading edge (a-type) dislocation (8 ring) in GaN, by defect", "Fe in place of Ga at the dislocations of GaN, by dislocation"], "definition": "The defect's energy in the perfect crystal less that at its best place found at the core, each over the same cell without it, so that a positive value means attraction. The defect is defined by the atoms added and removed, and may take any shape. The main value has the Fermi level at the middle of each method's own gap, and on each side the charge that HSE06 makes stable there, among those found. The cores' own bands keep their filling.", "cell": "A periodic cell of 680 atoms, 10.4 Å long along the line, has two straight dislocations of opposite sign. Each lies 18 Å from the nearest other, and the cell was strained to cancel its mean stress, except along the line. One dislocation takes the defect.", "method": "Plane-wave PAW DFT in our DFT code, at 0 K, with no vibrations or spin–orbit coupling. Every run has a cutoff of 330 eV (the middle of its fade, and below the program's default for many elements) and Gaussian smearing of 0.01 eV. r²SCAN relaxed the structures, at its own lattice. The values in HSE06 and a dielectric-dependent r²SCAN hybrid (18.4% exact exchange, which is 1/ε∞ in r²SCAN) are single points on those. Each supercell's energy follows our DFT code's search for lower electronic states, magnetic ones included. The reference is a perfect supercell of 672 atoms with the same length along the line. Forces are under 0.02 eV/Å, at the k-point (¼, ¼, ¼). Charged cells have Kumagai and Oba's correction, with r²SCAN's static permittivity (a mean of 9.9), and the two cells are aligned by the potential at the atoms farthest from the cores. A charge counts only where our own test finds its carriers bound to the defect, and not spread through the cell or along a core. A carrier that only a hybrid's own relaxation would trap is missed.", "search": "At the core the learned potential PET-OMat made 61 relaxations, from unlike sites and from random leaps. At each charge of the main search another learned potential relaxed 41 starts. DFT relaxed 14 structures: the lowest of those and some sites picked for their strain or bonding, and at other charges its own lowest. The perfect crystal was searched likewise, with 3 in DFT.", "known_errors": "This kind of calculation missed its small check against measurements. In Si, r²SCAN binds neutral O 44% and neutral B 90% more strongly than measured, and neutral Au 53% more weakly, though measurements average over sites. A weaker check of sites, mostly against images of nitride alloys, passed with 9 of 10: in eight cases in GaN, AlN and diamond (four from one experiment) r²SCAN puts the solute on the observed side of the core, as its size alone would, and in GaN it picks the dislocation that gathers more Al, but not the one that gathers more Mg. Binding energies in other hosts, and the charge levels, are unchecked. In 15 repeats, a cell with 1.8 times the atoms changed r²SCAN's binding by 0.025 eV (3%) on average, and by up to 0.08 eV (20%) for a charged dopant in GaAs. In 5, a longer line changed it by 0.016 eV (1%) on average. In 29 random cases, two searches from different seeds, one twice as wide and neither with exchanges of atoms, gave main values within 0.05 eV in 25. For a vacancy and an interstitial in SiC they differed by 0.6 and 0.7 eV (19 and 66%). In 6 cases the energy at some charge differed by over 0.1 eV, so the other charges and the levels are less sure. On 67 bindings in 14 semiconductors, r²SCAN in VASP differed by 0.024 eV (2%) on average, and at most by 0.18 eV (43%), for Cu in InP. That leaves out five in which VASP ended in another spin state, and those in which it gave no value. In 58 tests of r²SCAN, PBEsol and RPBE on small cells, these settings gave forces within 0.5% of those at 600 eV with the default cores.", "charge": {"at_the_core": 0, "in_the_perfect_crystal": 0}, "binding_energy_eV": {"r²SCAN": 0.54, "HSE06": 0.43, "dielectric-dependent r²SCAN hybrid": 0.38}, "agreement": "All find attraction. They span 0.16 eV, or 36% of their mean size.", "by_charge": {"+2": {"r²SCAN at the core": "leaves holes in a band", "r²SCAN in the perfect crystal": "not calculated"}, "+1": {"r²SCAN at the core": "3 N at 1.78–1.82 Å, 4.0 μB", "r²SCAN in the perfect crystal": "4 N at 1.92–1.95 Å, 4.0 μB", "binding_eV": {"r²SCAN": 1.41, "HSE06": 1.39}}, "0": {"r²SCAN at the core": "3 N at 1.82–1.90 Å, 5.0 μB", "r²SCAN in the perfect crystal": "4 N at 1.97 Å, 5.0 μB", "binding_eV": {"r²SCAN": 0.54, "HSE06": 0.43}}, "−1": {"r²SCAN at the core": "4 N at 1.99–2.28 Å, 4.0 μB", "r²SCAN in the perfect crystal": "4 N at 2.02–2.05 Å, 4.0 μB, and metastable, as freeing carriers to a band gains 0.11 eV"}}, "charge_levels": {"about": "Transitions between the charges that count, in eV above the perfect crystal's valence edge, so with no shallow, hydrogen-like ones. HSE06 has only the charges that r²SCAN makes stable, or nearly so, in or near its gap, at the core or in the crystal. The core's are given only within the window in which the clean core stays neutral, as judged by the clean array's bands and by opening or forming a bond to trap two carriers, with like trials of one. Here it's narrowed by a deeper trap, which separate runs found by relaxing a guest's charged form without the guest.", "r²SCAN": {"crystal's_gap": 2.37, "in_the_perfect_crystal": {"+1/0": 0.01}, "window": [0.5, 2.03], "at_the_core": {"+1/0": 0.87, "0/−1": 1.57}, "binding_eV_with_the_Fermi_level_at_the_window's_ends": [0.91, 1.0]}, "HSE06": {"crystal's_gap": 3.21, "in_the_perfect_crystal": {"0/−1": 2.73}, "window": [0.65, 2.76], "at_the_core": {"+1/0": 0.92, "0/−1": 1.95}, "binding_eV_with_the_Fermi_level_at_the_window's_ends": [0.69, 1.21]}}, "by_place": {"about": "r²SCAN's binding at each unlike place that it relaxed, with the charge 0 there and in the perfect crystal.", "columns": ["x from the core's middle (Å)", "y", "the clean site's volume (% over the crystal's)", "nearest atoms", "binding (eV)"], "rows": [[-0.1, -0.4, 6.8, "3 N at 1.82–1.90 Å", 0.54], [1.7, 1.5, 10.7, "4 N at 2.00–2.27 Å", 0.45], [-0.1, 2.4, 15.6, "4 N at 1.96–2.23 Å", 0.4], [1.4, -1.4, -8.3, "4 N at 1.86–1.95 Å", 0.2], [-12.0, 0.3, -1.0, "4 N at 1.96–1.97 Å", 0.0, "between the dislocations"]]}, "structures_in_r²SCAN": {"about": "Of the main states. Atoms are given in Å from the guest, with z along the line, and at the core y normal to {1-100}. The crystal's nearest neighbours are 1.95 Å apart. A Löwdin charge depends on its basis, and suits only a comparison of the two places.", "clean_core": {"period_ang": 5.18, "in_5.18_ang_of_line": {"rings_of_3_4_5_or_7_atoms": {}, "atoms_without_their_four_usual_neighbours": {"Ga bonded to 3 N": 1, "N bonded to 3 Ga": 1}}, "shortest_and_longest_bonds_ang": {"Ga–N": [1.82, 2.22]}, "least_and_greatest_bond_angle_deg": [90, 129]}, "at_the_core": {"ang_from_the_core's_middle": 0.4, "side": "the extra half-plane's (compressed)", "clean_site's_Voronoi_volume_percent_over_the_crystal's": 6.8, "clean_site's_neighbours": {"N": 3}, "electron's_potential_energy_at_the_clean_site_over_the_far_atoms'_eV": -0.44, "nearest_atoms": "3 N at 1.82–1.90 Å", "ang_off_its_site": 0.35, "host_atoms_that_moved_over_0.3_bonds": 0, "Lowdin_charge_e": 1.46, "moment_added_to_the_cell_muB": 5.0, "guest's_Hirshfeld_moment_muB": 3.71, "atoms": ["Fe 0.00 0.00 0.00", "N 0.00 -0.07 1.82", "N 1.44 -1.05 -0.68", "N -1.46 -1.02 -0.67", "Ga 2.66 0.22 0.06", "Ga -2.69 0.24 0.06", "N 1.87 1.99 -0.58", "N -1.94 2.03 -0.57", "Ga -0.05 2.86 0.10", "Ga 1.42 -0.99 2.58", "Ga -1.44 -0.97 2.58", "Ga -1.46 -0.97 -2.58", "Ga 1.44 -1.00 -2.58", "Ga -1.49 -2.79 0.03", "Ga 1.46 -2.81 0.03", "N 0.00 -0.01 -3.23", "N 2.72 0.27 1.98", "N -2.74 0.30 1.99", "N -0.04 2.82 2.06"]}, "in_the_perfect_crystal": {"nearest_atoms": "4 N at 1.97 Å", "ang_off_its_site": 0.0, "host_atoms_that_moved_over_0.3_bonds": 0, "Lowdin_charge_e": 1.57, "moment_added_to_the_cell_muB": 5.0, "guest's_Hirshfeld_moment_muB": 3.91, "relaxation_volume_from_the_cell's_pressure_ang3": 0.9, "atoms": ["Fe 0.00 0.00 0.00", "N 1.61 -0.93 -0.64", "N -1.61 -0.93 -0.64", "N 0.00 1.86 -0.64", "N 0.00 0.00 1.97", "Ga 0.00 1.84 -2.59", "Ga 1.59 -0.92 -2.59", "Ga -1.59 -0.92 -2.59", "Ga 0.00 1.84 2.60", "Ga -1.59 -0.92 2.60", "Ga 1.60 -0.92 2.60", "Ga -1.59 2.76 0.00", "Ga 1.60 2.76 0.00", "Ga -3.19 0.00 0.00", "Ga 3.19 0.00 0.00", "Ga -1.59 -2.76 0.00", "Ga 1.59 -2.76 0.00", "N 0.00 0.00 -3.23"]}}, "run_times": ["r²SCAN relaxation of the host alone in the dipole's cell, with a search for lower electronic states, in our DFT code (680 atoms): 1,029 s on 32 vCPUs (AMD EPYC).", "a search of a defect's sites and shapes, with the learned potential PET-OMat, 2 runs (672 to 680 atoms): 155 to 252 s each on 16 vCPUs (AMD EPYC, Intel Xeon).", "r²SCAN relaxation of the defect in the dipole's cell, with a search for lower electronic states, in our DFT code, 14 runs (680 atoms): 88 to 135 s each on one H100.", "relaxations with a learned potential, and not DFT, 7 runs (672 to 680 atoms): 4 to 7 s each on one shared H100.", "HSE06 single point of the defect in the dipole's cell, with a search for lower electronic states, in our DFT code, 4 runs (680 atoms): 201 to 245 s each on one H100.", "HSE06 single point of the host alone in the dipole's cell, with a search for lower electronic states, in our DFT code (680 atoms): 77 s on one H200.", "r²SCAN relaxation of carriers that the clean core traps, in the dipole's cell, with a search for lower electronic states, in our DFT code, 2 runs (680 atoms): 3,060 to 13,334 s each on 32 vCPUs (AMD EPYC).", "r²SCAN relaxation of carriers that the clean core traps, in the dipole's cell, with a search for lower electronic states, in our DFT code, 7 runs (680 atoms): 47 to 89 s each on one H100.", "r²SCAN relaxation of the host after the guest has left, in the dipole's cell, with a search for lower electronic states, in our DFT code (680 atoms): 53 s on one H100.", "HSE06 single point of carriers that the clean core traps, in the dipole's cell, with a search for lower electronic states, in our DFT code (680 atoms): 86 s on one H100.", "dielectric-dependent r²SCAN hybrid single point of the defect in the dipole's cell, with a search for lower electronic states, in our DFT code (680 atoms): 266 s on one H100.", "dielectric-dependent r²SCAN hybrid single point of the host alone in the dipole's cell, with a search for lower electronic states, in our DFT code (680 atoms): 110 s on one H100.", "r²SCAN relaxation of the host alone in the perfect supercell, with a search for lower electronic states, in our DFT code (672 atoms): 531 s on 32 vCPUs (AMD EPYC).", "r²SCAN relaxation of the defect in the perfect supercell, with a search for lower electronic states, in our DFT code, 3 runs (672 atoms): 2,688 to 4,487 s each on 32 vCPUs (AMD EPYC, Intel Xeon).", "HSE06 single point of the defect in the perfect supercell, with a search for lower electronic states, in our DFT code (672 atoms): 302 s on one H100.", "HSE06 single point of the host alone in the perfect supercell, with a search for lower electronic states, in our DFT code (672 atoms): 81 s on one H100.", "HSE06 single point of the defect in the perfect supercell, with a search for lower electronic states, in our DFT code, 2 runs (672 atoms): 195 to 440 s each on one H200.", "dielectric-dependent r²SCAN hybrid single point of the defect in the perfect supercell, with a search for lower electronic states, in our DFT code (672 atoms): 263 s on one H100.", "dielectric-dependent r²SCAN hybrid single point of the host alone in the perfect supercell, with a search for lower electronic states, in our DFT code (672 atoms): 99 s on one H200."]}